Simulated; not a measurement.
{"defect": "a vacancy of Ga", "place": "3.9 Å into the Al₀.₂₅Ga₀.₇₅N from interface 2, the N face, (000-1), of Al₀.₂₅Ga₀.₇₅N under SiO₂", "stack": "SiO₂ on the polar faces of Al₀.₂₅Ga₀.₇₅N", "series": ["the Ga vacancy in a stack of SiO₂ on the polar faces of Al₀.₂₅Ga₀.₇₅N, by its depth at interface 2, the N face, (000-1), of Al₀.₂₅Ga₀.₇₅N under SiO₂"], "model": "The clean cell has 266 atoms and is 11.5 × 11.5 Å in the plane. It repeats 12 Å of Al₀.₂₅Ga₀.₇₅N and 13 Å of amorphous SiO₂, with no vacuum. In the plane the Al₀.₂₅Ga₀.₇₅N has r²SCAN's lattice constant of GaN (a = 3.184 Å). About a quarter of each plane's cations are Al, at random, but its band edges are an ordered alloy's. The film is one small, fully bonded network of about 2.3 g/cm³, which stands in for the glass. Interface 1 has nine Ga–O and three Al–O bonds to the film. Interface 2 has seven N–Si and four N–Ga bonds to the film, with four Ga atoms in the film beside it. Both faces' bonding was chosen by counting electrons, to fill every bond and to offset the crystal's polarisation. The cell has one threefold Al atom and three threefold O atoms. The cell began with the bonds of a model of SiO₂ on the polar faces of GaN. That is one of 48 networks that were annealed by switching bonds under a model of springs, with six H atoms on chosen sorts of site. The learned potential PET-MAD relaxed the lowest, and r²SCAN chose among eight for a low energy, a clean gap, a small field in the channel and a usual density. The cell was aged until 47 anneals and pushes with PET-MAD proposed nothing that r²SCAN put 0.01 eV lower. r²SCAN then relaxed its atoms and its period. A real interface has many local structures, and this is only one.", "method": "Plane-wave PAW DFT in our DFT code, with waves that fade out about a cutoff of 510 eV and end at 561, the one k-point (¼, ¼, ¼) and 0.01 eV of Gaussian smearing. The meta-GGA r²SCAN and the screened hybrid HSE06 each relaxed all the atoms, at a fixed lattice. The learned potential PET-MAD, which knows no charge, relaxed 86 starts near this site and proposed 32 forms. Rough neutral single points, and then the relaxed states' orbitals, suggested which charges could be stable with the Fermi level between about -0.2 and 4.0 eV on HSE06's scale below. No charge past ±4 was tried, nor past ±2 in a cell that differs from the clean one only by an O atom or an added H. r²SCAN relaxed the likeliest forms, and some that were built by rule, with the charge +4, +3, +2, +1, 0, −1, −2 or −3. In each charge that it held, it also relaxed any new form among the lowest two that another learned potential found from those forms and 32 or more distortions. That search had two rounds, whose starts and forms are counted together, repeats included. The second had more and other distortions, and handed up to twice as many forms to r²SCAN. In the end, in the model of the images, one Gaussian and its dipole were replaced, unless that gave a lower energy, by three Gaussian charges of either sign, at the defect's centre and 4 Å above and below it, which add up to its own and are fitted to the far atoms' potential. The forms were then ranked again. HSE06 relaxed the lowest of them and further starts, with the charge +4, +3, +2, +1, 0, −1, −2 or −3. Each charge's lowest state was then solved again, in every functional, with a free spin and a search for lower electronic states. A charge counts only if it stays at the defect. Its periodic images are removed by this study's own solution of Komsa and Pasquarello's model, with a Gaussian charge and a fitted dipole between layers of calculated permittivity, lined up at the far atoms. As a check, HSE06 relaxed each state again in a cell of twice the area, without that search. A layer's band edges are calculated apart, in the same functional on a k-mesh, and lined up by the potential at its inner atoms. They are the bulk material's, and lack a thin layer's confinement, though a monolayer's are those of the lone sheet. A crystal's have r²SCAN's shift from spin–orbit coupling, which nothing else has, and a glass's lie in the tails of its bands. No energy has vibrations or temperature.", "known_errors": "Against 10 measured levels of dangling bonds at Si and SiC under SiO₂, HSE06 was 0.58 eV off on average (28% of the gap). That failed our check, as it did no better between like cases than predicting no change. On Si its +1/0 levels were on average 0.31 eV too low (28%), and its 0/−1 levels 0.13 eV too high (12%). On SiC those of a C adatom over a second-layer C, which may not be the measured centre, were 2.01 eV too high (62%). On the hollow site, which was tried afterwards, its +1/0 level was 0.43 eV too low (13%), and its 0/−1 level 0.92 eV too high (28%). Against 46 measured levels of main-group defects in bulk crystals, placed in the middle of such stacks' channels, HSE06 gave a value for 43, and was 0.13 eV off on average (7% of the gap). That missed our marks, but beat predicting no change between like cases. Against 24 measured levels of transition metals placed likewise, HSE06 was 0.18 eV off on average (13% of the gap). That passed our check. Against 9 measured levels in insulators, which are less surely assigned, HSE06 gave a value for 7, and was 0.54 eV off on average (8% of the insulator's calculated gap), mostly too low. That missed our marks, but beat predicting no change between like cases. Against 36 measured valence offsets at insulators, HSE06 was 0.73 eV off on average (36% of their size), mostly too low. That missed our marks, but beat predicting no change between like cases. HSE06's isotropic hyperfine couplings were a median of 22% from 9 measured ones. That missed our marks, but beat predicting no change between like cases. This stack's HSE06 barrier for holes from Al₀.₂₅Ga₀.₇₅N into amorphous SiO₂, at its (0001) face, is 2.27 eV (70%) under one laboratory's measurement. A 4×4 k-mesh moved r²SCAN's formation energies of seven defects by up to 0.03 eV (about 1%) in a stack on Si that is 12 Å wide, and a Si vacancy's by 0.18 eV (about 5%) in one of 11 Å. The search for forms had one round unless the method says two, and it can miss a lower one, above all in a glass. After one round, a harder search put some charge over 0.1 eV lower in r²SCAN in 18 of 70 random defects, by 0.55 eV on average (19% of those formation energies) and up to 1.3. After two, a third round did so in 8 of 50 others, by 0.47 eV on average (23% of those formation energies) and up to 1.0. A state with fewer than two unpaired electrons had our DFT code's light search for lower electronic states, and its standard one lowered none of 180 such states. In 139 defects, VASP's r²SCAN levels on the same structures differed by 0.02 eV on average (0.8% of the first layer's HSE06 gap).", "notes": ["In HSE06's charge +4, +3 and +2 a neighbouring N has moved into the vacant site and left its own, which makes another defect. So a level between such a charge and another joins two different defects.", "In HSE06 these atoms have left their sites in the clean stack, by up to 2.8 Å: in charge +4, N32. The energies and levels of such a charge include that rearrangement.", "HSE06's charge +1 has opposed spins, and is a broken-symmetry state.", "At a level outside the gap of Al₀.₂₅Ga₀.₇₅N, one of the two charges would in time give its carrier to those bands. It stays at the defect here, since this thin cell's gap is wider or its own atoms hold it."], "conventions": "Edges, levels and orbitals count from each functional's own valence edge of Al₀.₂₅Ga₀.₇₅N, where that layer comes nearest to the defect. A formation energy has the Fermi level there, and exchanges atoms with α-Ga. A solid element has its r²SCAN structure, a dense k-mesh, and no spin unless it's Cr, Mn, Fe, Co or Ni. A hybrid's energy for a metal is a doubtful zero, as the program often warned there of an unstable state, and its search lowered Co and Ni by 0.1 to 0.3 eV an atom. Atoms keep their numbers in the clean stack. The near atoms' places count from the defect's centre, with z across the layers. Each is at its periodic image nearest that, so a bond may cross the cell's edge. An IAO charge is an atom's charge in our DFT code's intrinsic atomic orbitals. A distortion includes any shift of whole layers against each other, which so small a cell can exaggerate.", "the_site_in_the_clean_stack_in_HSE06": {"atoms": [{"atom": "Ga46", "bonds_angstrom": ["N 1.944", "N 1.945", "N 1.946", "N 1.978"], "bond_angles_degrees": [105.9, 107.8, 109.5, 110.2, 110.7, 112.6], "iao_charge": 0.85}], "distances_between_its_neighbours_angstrom": [3.11, 3.14, 3.2, 3.2, 3.22, 3.27]}, "band_edges_eV": {"HSE06": {"Al₀.₂₅Ga₀.₇₅N": {"valence": 0.0, "conduction": 3.72}, "amorphous SiO₂": {"valence": -0.93, "conduction": 6.54}}, "HISS": {"Al₀.₂₅Ga₀.₇₅N": {"valence": 0.0, "conduction": 4.6}, "amorphous SiO₂": {"valence": -1.14, "conduction": 7.41}}, "TASK": {"Al₀.₂₅Ga₀.₇₅N": {"valence": 0.0, "conduction": 3.68}, "amorphous SiO₂": {"valence": -0.77, "conduction": 7.73}}, "r²SCAN": {"Al₀.₂₅Ga₀.₇₅N": {"valence": 0.0, "conduction": 2.9}, "amorphous SiO₂": {"valence": -0.63, "conduction": 5.74}}, "G₀W₀ from HSE06, in the bulk crystal, on HSE06's scale, with no like correction to the defect's levels": {"known_error": "G₀W₀'s edges aren't shown to be better than the hybrids'. It has no vertex terms or vibrations, its gap of Si is 1.41 eV, or 26% over the 1.12 measured at room temperature, and a start from r²SCAN made seven crystals' gaps 6 to 15% narrower.", "Al₀.₂₅Ga₀.₇₅N": {"valence": -0.83, "conduction": 3.65}}}, "lowest held charges as the Fermi level rises through the gap of Al₀.₂₅Ga₀.₇₅N": {"HSE06": ["+3", "+2", "0", "−1", "−2", "−3"], "HISS": ["+4", "+3", "+2", "0", "−1", "−2", "−3"], "TASK": ["+3", "+2", "0", "−1", "−2", "−3"], "r²SCAN": ["+3", "+2", "0", "−1", "−2", "−3"]}, "charge_transition_levels": [{"charges": "+4/+3", "eV": {"HSE06": -0.17, "HISS": 0.27, "TASK": -0.67, "r²SCAN": -0.75}, "against Al₀.₂₅Ga₀.₇₅N": {"under the valence edge": ["HSE06", "TASK", "r²SCAN"], "in the gap": ["HISS"]}, "in_HSE06": {"both_charges_can_be_the_lowest": true, "mass_weighted_distortion_angstrom_root_u": 2.3, "from the edges of Al₀.₂₅Ga₀.₇₅N, eV": {"over_valence": -0.17, "under_conduction": 3.89}, "from the edges of amorphous SiO₂, eV": {"over_valence": 0.76, "under_conduction": 6.71}, "at the fixed atoms of charge +4": {"vertical_level_eV": 0.77, "relaxation_energy_eV": 0.93}, "eV in a cell of twice the area": -0.12}}, {"charges": "+3/+2", "eV": {"HSE06": 0.9, "HISS": 1.22, "TASK": 0.43, "r²SCAN": 0.3}, "against Al₀.₂₅Ga₀.₇₅N": {"in the gap": ["HSE06", "HISS", "TASK", "r²SCAN"]}, "in_HSE06": {"both_charges_can_be_the_lowest": true, "mass_weighted_distortion_angstrom_root_u": 4.3, "note": "The two charges differ in their bonds, so the distortion and any relaxation energy include that rebonding, which may have a barrier.", "from the edges of Al₀.₂₅Ga₀.₇₅N, eV": {"over_valence": 0.9, "under_conduction": 2.82}, "from the edges of amorphous SiO₂, eV": {"over_valence": 1.83, "under_conduction": 5.64}, "at the fixed atoms of charge +3": {"vertical_level_eV": 2.09, "relaxation_energy_eV": 1.19}, "at the fixed atoms of charge +2": {"vertical_level_eV": -0.16, "relaxation_energy_eV": 1.06}, "eV in a cell of twice the area": 0.95}}, {"charges": "+2/+1", "eV": {"HSE06": 1.88, "HISS": 1.72, "TASK": 0.88, "r²SCAN": 0.86}, "against Al₀.₂₅Ga₀.₇₅N": {"in the gap": ["HSE06", "HISS", "TASK", "r²SCAN"]}, "in_HSE06": {"both_charges_can_be_the_lowest": false, "mass_weighted_distortion_angstrom_root_u": 11.6, "note": "The two charges differ in their bonds, so the distortion and any relaxation energy include that rebonding, which may have a barrier.", "from the edges of Al₀.₂₅Ga₀.₇₅N, eV": {"over_valence": 1.88, "under_conduction": 1.84}, "from the edges of amorphous SiO₂, eV": {"over_valence": 2.81, "under_conduction": 4.66}, "at the fixed atoms of charge +2": {"vertical_level_eV": 2.83, "relaxation_energy_eV": 0.95}, "eV in a cell of twice the area": 1.84}}, {"charges": "+2/0", "eV": {"HSE06": 1.37, "HISS": 1.57, "TASK": 0.56, "r²SCAN": 0.54}, "against Al₀.₂₅Ga₀.₇₅N": {"in the gap": ["HSE06", "HISS", "TASK", "r²SCAN"]}, "in_HSE06": {"both_charges_can_be_the_lowest": true, "mass_weighted_distortion_angstrom_root_u": 11.5, "note": "The two charges differ in their bonds, so the distortion and any relaxation energy include that rebonding, which may have a barrier.", "from the edges of Al₀.₂₅Ga₀.₇₅N, eV": {"over_valence": 1.37, "under_conduction": 2.35}, "from the edges of amorphous SiO₂, eV": {"over_valence": 2.3, "under_conduction": 5.17}, "eV in a cell of twice the area": 1.36}}, {"charges": "+1/0", "eV": {"HSE06": 0.87, "HISS": 1.42, "TASK": 0.25, "r²SCAN": 0.22}, "against Al₀.₂₅Ga₀.₇₅N": {"in the gap": ["HSE06", "HISS", "TASK", "r²SCAN"]}, "in_HSE06": {"both_charges_can_be_the_lowest": false, "mass_weighted_distortion_angstrom_root_u": 2.1, "from the edges of Al₀.₂₅Ga₀.₇₅N, eV": {"over_valence": 0.87, "under_conduction": 2.85}, "from the edges of amorphous SiO₂, eV": {"over_valence": 1.8, "under_conduction": 5.68}, "at the fixed atoms of charge +1": {"vertical_level_eV": 1.33, "relaxation_energy_eV": 0.46}, "at the fixed atoms of charge 0": {"vertical_level_eV": 0.31, "relaxation_energy_eV": 0.56}, "eV in a cell of twice the area": 0.88}}, {"charges": "0/−1", "eV": {"HSE06": 1.52, "HISS": 1.86, "TASK": 1.09, "r²SCAN": 1.06}, "against Al₀.₂₅Ga₀.₇₅N": {"in the gap": ["HSE06", "HISS", "TASK", "r²SCAN"]}, "in_HSE06": {"both_charges_can_be_the_lowest": true, "that without the shift of the whole Al₀.₂₅Ga₀.₇₅N against the rest": 4.2, "from the edges of Al₀.₂₅Ga₀.₇₅N, eV": {"over_valence": 1.52, "under_conduction": 2.2}, "from the edges of amorphous SiO₂, eV": {"over_valence": 2.45, "under_conduction": 5.02}, "at the fixed atoms of charge 0": {"vertical_level_eV": 2.19, "relaxation_energy_eV": 0.67}, "at the fixed atoms of charge −1": {"vertical_level_eV": 0.91, "relaxation_energy_eV": 0.61}, "eV in a cell of twice the area": 1.5}}, {"charges": "−1/−2", "eV": {"HSE06": 1.95, "HISS": 2.29, "TASK": 1.58, "r²SCAN": 1.6}, "against Al₀.₂₅Ga₀.₇₅N": {"in the gap": ["HSE06", "HISS", "TASK", "r²SCAN"]}, "in_HSE06": {"both_charges_can_be_the_lowest": true, "that without the shift of the whole Al₀.₂₅Ga₀.₇₅N against the rest": 6.1, "note": "The two charges differ in their bonds, so the distortion and any relaxation energy include that rebonding, which may have a barrier.", "from the edges of Al₀.₂₅Ga₀.₇₅N, eV": {"over_valence": 1.95, "under_conduction": 1.77}, "from the edges of amorphous SiO₂, eV": {"over_valence": 2.88, "under_conduction": 4.59}, "at the fixed atoms of charge −1": {"vertical_level_eV": 2.72, "relaxation_energy_eV": 0.77}, "at the fixed atoms of charge −2": {"vertical_level_eV": 1.17, "relaxation_energy_eV": 0.78}, "eV in a cell of twice the area": 2.01}}, {"charges": "−2/−3", "eV": {"HSE06": 2.48, "HISS": 2.94, "TASK": 1.95, "r²SCAN": 2.0}, "against Al₀.₂₅Ga₀.₇₅N": {"in the gap": ["HSE06", "HISS", "TASK", "r²SCAN"]}, "in_HSE06": {"both_charges_can_be_the_lowest": true, "mass_weighted_distortion_angstrom_root_u": 2.3, "from the edges of Al₀.₂₅Ga₀.₇₅N, eV": {"over_valence": 2.48, "under_conduction": 1.24}, "from the edges of amorphous SiO₂, eV": {"over_valence": 3.41, "under_conduction": 4.06}, "at the fixed atoms of charge −2": {"vertical_level_eV": 3.27, "relaxation_energy_eV": 0.79}, "at the fixed atoms of charge −3": {"vertical_level_eV": 1.8, "relaxation_energy_eV": 0.68}, "eV in a cell of twice the area": 2.48}}], "U = E(q+1) + E(q−1) − 2E(q), in eV, by q": {"+3": {"HSE06": 1.07, "HISS": 0.95, "TASK": 1.09, "r²SCAN": 1.06}, "+2": {"HSE06": 0.98, "HISS": 0.5, "TASK": 0.45, "r²SCAN": 0.56}, "+1": {"HSE06": -1.01, "HISS": -0.3, "TASK": -0.63, "r²SCAN": -0.64}, "0": {"HSE06": 0.66, "HISS": 0.45, "TASK": 0.84, "r²SCAN": 0.84}, "−1": {"HSE06": 0.43, "HISS": 0.43, "TASK": 0.49, "r²SCAN": 0.54}, "−2": {"HSE06": 0.53, "HISS": 0.65, "TASK": 0.37, "r²SCAN": 0.4}}, "charge_states": [{"charge": "+4", "formation_energy_eV": {"HSE06": 4.33, "HISS": 3.33, "r²SCAN": 6.79}, "in_HSE06": {"net_spin_moment_mu_B": 1, "atoms": [{"atom": "N32", "bonds_angstrom": {"N61": 1.256, "Ga76": 2.029, "Ga77": 2.123}, "bond_angles_degrees": [108.8, 117.3, 119.1], "iao_charge": -0.35, "iao_charge_in_the_clean_stack": -0.86}, {"atom": "N61", "bonds_angstrom": {"N32": 1.256, "N31": 1.388}, "bond_angles_degrees": [120.2], "iao_charge": 0.07, "iao_charge_in_the_clean_stack": -0.86}, {"atom": "N31", "bonds_angstrom": {"N61": 1.388, "Al16": 1.97, "Ga47": 2.074, "Ga54": 2.096}, "bond_angles_degrees": [100.2, 100.9, 103.6, 106.0, 120.0, 123.8], "iao_charge": -0.57, "iao_charge_in_the_clean_stack": -0.92}, {"atom": "N37", "bonds_angstrom": {"Al51": 1.877, "Al22": 1.947, "Ga60": 1.957}, "bond_angles_degrees": [114.6, 115.6, 120.4], "iao_charge": -0.67, "iao_charge_in_the_clean_stack": -0.96}, {"atom": "Ga17", "bonds_angstrom": {"N12": 1.868, "N4": 1.896, "N1": 1.943, "O213": 1.965}, "bond_angles_degrees": [81.9, 92.8, 101.9, 113.3, 121.7, 124.4], "iao_charge": 0.94, "iao_charge_in_the_clean_stack": 0.88}, {"atom": "Ga49", "bonds_angstrom": {"N64": 1.853, "N35": 1.865, "N33": 1.869}, "bond_angles_degrees": [114.5, 116.3, 120.8], "iao_charge": 0.92, "iao_charge_in_the_clean_stack": 0.86}, {"atom": "Ga57", "bonds_angstrom": {"N34": 1.863, "N39": 1.882, "N72": 1.887}, "bond_angles_degrees": [115.4, 119.4, 119.6], "iao_charge": 0.9, "iao_charge_in_the_clean_stack": 0.84}, {"atom": "Ga76", "bonds_angstrom": {"N91": 1.894, "N69": 1.908, "N62": 1.939, "N32": 2.029}, "bond_angles_degrees": [93.6, 106.5, 111.9, 112.0, 115.2, 116.5], "iao_charge": 0.84, "iao_charge_in_the_clean_stack": 0.86}], "distances_across_the_defect_angstrom": {"N32–N61": 1.26, "N61–N31": 1.39, "N32–N31": 2.29, "N61–N37": 3.03, "N31–N37": 3.43, "N32–N37": 3.52}, "new_bonds_angstrom": {"Ga17–O213": 1.97, "N31–N61": 1.39, "N32–N61": 1.26, "N32–Ga76": 2.03, "N32–Ga77": 2.12}, "broken_bonds_angstrom": {"Ga17–N32": 5.1, "N32–Ga49": 3.48, "N32–Ga57": 3.97, "N61–Ga76": 2.86, "N61–Ga77": 2.92, "N61–Ga82": 3.68}, "largest_move_of_a_host_atom_angstrom": {"within 5 Å": 2.78, "beyond": 0.32}, "hirshfeld_spins": {"N37": 0.76}, "hyperfine_couplings_MHz": [{"atom": "Ga60", "isotope": "Ga-69", "isotropic": -111.0, "principal_values": [-112.8, -111.5, -108.8]}, {"atom": "N37", "isotope": "N-14", "isotropic": 28.0, "principal_values": [-11.4, -10.6, 105.8]}, {"atom": "Al51", "isotope": "Al-27", "isotropic": -34.6, "principal_values": [-36.4, -35.4, -32.0]}, {"atom": "Al22", "isotope": "Al-27", "isotropic": -24.2, "principal_values": [-25.5, -24.9, -22.1]}], "localised_orbitals": [{"eV": 0.54, "spin": "down", "filling": 0.0, "share_on_the_near_atoms": 0.84, "largest_shares": {"N37": 0.67}}, {"eV": 1.37, "spin": "up", "filling": 0.0, "share_on_the_near_atoms": 0.81, "largest_shares": {"N61": 0.31, "N32": 0.22, "N31": 0.07, "Ga82": 0.06}}, {"eV": 1.4, "spin": "down", "filling": 0.0, "share_on_the_near_atoms": 0.8, "largest_shares": {"N61": 0.3, "N32": 0.2, "N31": 0.06, "Ga82": 0.06}}], "included_correction_for_periodic_images_eV": 1.96, "near_atoms_angstrom": {"N61": [-0.04, 0.69, 0.28], "N32": [-0.06, 0.49, 1.52], "N31": [-1.14, 1.23, -0.37], "N37": [-0.46, -2.1, -0.83], "Al16": [-1.23, 1.25, -2.33], "N1": [0.0, 0.03, -3.02], "Ga77": [1.79, 0.56, 2.56], "Al51": [0.91, -3.08, 0.0], "Ga54": [-3.12, 0.75, 0.11], "Ga60": [-2.23, -2.33, -0.03], "Al22": [-0.44, -1.81, -2.76], "Ga76": [-1.47, 1.43, 2.64], "Ga47": [-0.9, 3.23, 0.12], "Ga82": [-0.54, -2.05, 2.69], "Ga57": [3.32, -1.05, 0.12], "Ga49": [2.26, 2.71, 0.2], "N72": [3.06, -0.78, 1.97], "Ga17": [1.88, 0.49, -3.2], "N39": [2.61, -2.6, -0.69], "N64": [2.17, 2.37, 2.02], "N69": [-3.16, 0.8, 2.01], "N33": [0.86, 3.71, -0.53], "N62": [-0.97, 3.19, 2.01], "N4": [2.23, 2.34, -2.92], "N12": [3.2, -0.81, -3.37], "N34": [4.82, -0.23, -0.61], "N91": [-1.31, 1.26, 4.51], "N35": [3.99, 2.87, -0.47], "O213": [1.34, 0.78, -5.07]}}, "change of HSE06's formation energy in a cell of twice the area, eV": -0.09, "higher_forms_without_the_electronic_search": {"r²SCAN": [{"eV_higher": 0.43, "net_spin_moment_mu_B": 1, "new_bonds_angstrom": {"Ga17–O213": 1.97, "N32–N37": 1.44, "N32–N61": 1.26}, "broken_bonds_angstrom": {"Ga17–N32": 3.89, "N32–Ga49": 3.79, "N32–Ga57": 2.98, "N61–Ga76": 2.94}}, {"eV_higher": 0.6, "net_spin_moment_mu_B": 1, "new_bonds_angstrom": {"Ga17–O213": 1.97, "N31–N61": 1.42, "N32–N61": 1.25}, "broken_bonds_angstrom": {"Ga17–N32": 3.07, "N61–Ga76": 3.57, "N61–Ga77": 3.6, "N61–Ga82": 3.81}}]}}, {"charge": "+3", "formation_energy_eV": {"HSE06": 4.16, "HISS": 3.6, "r²SCAN": 6.04}, "in_HSE06": {"net_spin_moment_mu_B": 0, "atoms": [{"atom": "N32", "bonds_angstrom": {"N61": 1.257, "N31": 1.387}, "bond_angles_degrees": [120.1], "iao_charge": 0.1, "iao_charge_in_the_clean_stack": -0.86}, {"atom": "N61", "bonds_angstrom": {"N32": 1.257, "Ga76": 2.017, "Ga77": 2.092}, "bond_angles_degrees": [110.1, 116.3, 118.2], "iao_charge": -0.36, "iao_charge_in_the_clean_stack": -0.86}, {"atom": "N31", "bonds_angstrom": {"N32": 1.387, "Al16": 1.971, "Ga47": 2.061, "Ga54": 2.095}, "bond_angles_degrees": [99.0, 100.3, 103.8, 106.7, 119.9, 124.7], "iao_charge": -0.56, "iao_charge_in_the_clean_stack": -0.92}, {"atom": "N37", "bonds_angstrom": {"Al51": 1.794, "Al22": 1.822, "Ga60": 1.872}, "bond_angles_degrees": [111.9, 113.5, 116.2], "iao_charge": -1.07, "iao_charge_in_the_clean_stack": -0.96}, {"atom": "Ga17", "bonds_angstrom": {"N12": 1.874, "N4": 1.902, "N1": 1.934, "O213": 1.965}, "bond_angles_degrees": [81.8, 92.2, 102.1, 114.1, 121.9, 123.5], "iao_charge": 0.94, "iao_charge_in_the_clean_stack": 0.88}, {"atom": "Ga49", "bonds_angstrom": {"N64": 1.857, "N33": 1.864, "N35": 1.867}, "bond_angles_degrees": [113.8, 116.2, 120.5], "iao_charge": 0.91, "iao_charge_in_the_clean_stack": 0.86}, {"atom": "Ga57", "bonds_angstrom": {"N34": 1.868, "N39": 1.876, "N72": 1.893}, "bond_angles_degrees": [114.3, 119.7, 119.9], "iao_charge": 0.9, "iao_charge_in_the_clean_stack": 0.84}, {"atom": "Ga82", "bonds_angstrom": {"N75": 1.867, "N97": 1.895, "N66": 1.899}, "bond_angles_degrees": [116.2, 117.0, 118.2], "iao_charge": 0.9, "iao_charge_in_the_clean_stack": 0.85}], "distances_across_the_defect_angstrom": {"N32–N61": 1.26, "N32–N31": 1.39, "N61–N31": 2.29, "N32–N37": 2.93, "N31–N37": 3.32, "N61–N37": 3.38}, "new_bonds_angstrom": {"Ga17–O213": 1.97, "N31–N32": 1.39, "N32–N61": 1.26}, "broken_bonds_angstrom": {"Ga17–N32": 3.97, "N32–Ga49": 2.99, "N32–Ga57": 3.77, "N61–Ga82": 2.83}, "largest_move_of_a_host_atom_angstrom": {"within 5 Å": 2.0, "beyond": 0.27}, "localised_orbitals": [{"eV": -0.62, "spin": "both", "filling": 1.0, "share_on_the_near_atoms": 0.77, "largest_shares": {"N37": 0.61}}, {"eV": 1.83, "spin": "both", "filling": 0.0, "share_on_the_near_atoms": 0.81, "largest_shares": {"N32": 0.31, "N61": 0.21, "N31": 0.07, "Ga82": 0.07}}, {"eV": 2.35, "spin": "both", "filling": 0.0, "share_on_the_near_atoms": 0.55, "largest_shares": {"Ga57": 0.23, "Ga49": 0.14, "N32": 0.08, "Ga17": 0.05}}], "included_correction_for_periodic_images_eV": 1.09, "near_atoms_angstrom": {"N32": [-0.01, 0.75, 0.3], "N61": [-0.05, 0.51, 1.53], "N31": [-1.13, 1.25, -0.35], "N37": [-0.43, -1.97, -0.73], "Al16": [-1.22, 1.24, -2.32], "N1": [-0.01, 0.03, -3.03], "Al22": [-0.43, -1.8, -2.54], "Al51": [0.84, -3.03, -0.03], "Ga60": [-2.14, -2.31, -0.05], "Ga77": [1.78, 0.57, 2.54], "Ga54": [-3.11, 0.74, 0.11], "Ga76": [-1.48, 1.43, 2.63], "Ga47": [-0.91, 3.24, 0.13], "Ga82": [-0.54, -2.04, 2.66], "Ga57": [3.29, -1.06, 0.11], "Ga49": [2.25, 2.7, 0.2], "N66": [0.89, -3.05, 1.92], "N72": [3.06, -0.78, 1.97], "N75": [-2.24, -2.27, 1.92], "Ga17": [1.86, 0.5, -3.19], "N39": [2.61, -2.61, -0.69], "N64": [2.17, 2.38, 2.02], "N33": [0.86, 3.71, -0.52], "N4": [2.22, 2.34, -2.9], "N12": [3.2, -0.8, -3.37], "N97": [-0.45, -1.68, 4.51], "N34": [4.81, -0.23, -0.6], "N35": [3.99, 2.87, -0.46], "O213": [1.33, 0.81, -5.05]}}, "change of HSE06's formation energy in a cell of twice the area, eV": -0.04, "higher_forms_without_the_electronic_search": {"r²SCAN": [{"eV_higher": 0.49, "net_spin_moment_mu_B": 0, "new_bonds_angstrom": {"Al16–O167": 1.88, "N31–N32": 1.41, "N31–N61": 1.28}, "broken_bonds_angstrom": {"Al16–N31": 3.9, "N31–Ga47": 3.13, "N31–Ga54": 3.76, "N61–Ga82": 2.73}}, {"eV_higher": 0.99, "net_spin_moment_mu_B": 0, "new_bonds_angstrom": {"Ga17–O213": 2.01, "N31–N61": 1.49, "N32–N61": 1.28}, "broken_bonds_angstrom": {"Ga17–N32": 2.88, "N61–Ga76": 3.3, "N61–Ga77": 3.3, "N61–Ga82": 3.62}}]}}, {"charge": "+2", "formation_energy_eV": {"HSE06": 5.06, "HISS": 4.82, "r²SCAN": 6.34}, "in_HSE06": {"net_spin_moment_mu_B": 1, "atoms": [{"atom": "N32", "bonds_angstrom": {"N61": 1.408, "N31": 1.436}, "bond_angles_degrees": [118.1], "iao_charge": -0.05, "iao_charge_in_the_clean_stack": -0.86}, {"atom": "N61", "bonds_angstrom": {"N32": 1.408, "Ga76": 1.989, "Ga77": 2.022, "Ga82": 2.16}, "bond_angles_degrees": [98.9, 103.8, 106.6, 107.8, 110.4, 127.7], "iao_charge": -0.51, "iao_charge_in_the_clean_stack": -0.86}, {"atom": "N31", "bonds_angstrom": {"N32": 1.436, "Al16": 1.959, "Ga47": 2.017, "Ga54": 2.069}, "bond_angles_degrees": [99.0, 101.4, 102.8, 106.4, 119.5, 125.3], "iao_charge": -0.58, "iao_charge_in_the_clean_stack": -0.92}, {"atom": "N37", "bonds_angstrom": {"Al51": 1.794, "Al22": 1.812, "Ga60": 1.873}, "bond_angles_degrees": [112.9, 114.3, 116.9], "iao_charge": -1.06, "iao_charge_in_the_clean_stack": -0.96}, {"atom": "Ga17", "bonds_angstrom": {"N12": 1.877, "N4": 1.9, "N1": 1.933, "O213": 1.97}, "bond_angles_degrees": [81.7, 91.9, 101.9, 114.5, 121.9, 123.3], "iao_charge": 0.94, "iao_charge_in_the_clean_stack": 0.88}, {"atom": "Ga49", "bonds_angstrom": {"N64": 1.855, "N33": 1.866, "N35": 1.888}, "bond_angles_degrees": [112.5, 116.2, 118.2], "iao_charge": 0.9, "iao_charge_in_the_clean_stack": 0.86}, {"atom": "Ga57", "bonds_angstrom": {"N34": 1.873, "N39": 1.883, "N72": 1.888}, "bond_angles_degrees": [114.0, 118.5, 121.0], "iao_charge": 0.9, "iao_charge_in_the_clean_stack": 0.84}], "distances_across_the_defect_angstrom": {"N32–N61": 1.41, "N32–N31": 1.44, "N61–N31": 2.44, "N32–N37": 2.93, "N31–N37": 3.33, "N61–N37": 3.35}, "new_bonds_angstrom": {"Ga17–O213": 1.97, "N31–N32": 1.44, "N32–N61": 1.41}, "broken_bonds_angstrom": {"Ga17–N32": 3.97, "N32–Ga49": 2.93, "N32–Ga57": 3.66}, "largest_move_of_a_host_atom_angstrom": {"within 5 Å": 1.97, "beyond": 0.25}, "hirshfeld_spins": {"N32": 0.58, "N61": 0.1, "N31": 0.09}, "hyperfine_couplings_MHz": [{"atom": "Ga82", "isotope": "Ga-69", "isotropic": 183.4, "principal_values": [168.7, 169.1, 212.4]}, {"atom": "Ga47", "isotope": "Ga-69", "isotropic": 152.5, "principal_values": [141.2, 142.8, 173.6]}, {"atom": "N32", "isotope": "N-14", "isotropic": 52.3, "principal_values": [14.6, 14.8, 127.6]}, {"atom": "Ga76", "isotope": "Ga-69", "isotropic": 51.4, "principal_values": [44.3, 44.5, 65.2]}], "localised_orbitals": [{"eV": -0.29, "spin": "up", "filling": 1.0, "share_on_the_near_atoms": 0.66, "largest_shares": {"N37": 0.44}}, {"eV": -0.17, "spin": "down", "filling": 1.0, "share_on_the_near_atoms": 0.79, "largest_shares": {"N37": 0.62}}, {"eV": 0.09, "spin": "up", "filling": 1.0, "share_on_the_near_atoms": 0.81, "largest_shares": {"N32": 0.3, "N37": 0.15, "N61": 0.12, "N31": 0.1}}, {"eV": 2.6, "spin": "down", "filling": 0.0, "share_on_the_near_atoms": 0.61, "largest_shares": {"Ga49": 0.2, "N32": 0.16, "Ga57": 0.14, "N35": 0.04}}, {"eV": 2.62, "spin": "up", "filling": 0.0, "share_on_the_near_atoms": 0.53, "largest_shares": {"Ga57": 0.22, "Ga49": 0.19, "N32": 0.07, "Ga17": 0.06}}, {"eV": 2.84, "spin": "down", "filling": 0.0, "share_on_the_near_atoms": 0.76, "largest_shares": {"N32": 0.37, "Ga57": 0.1, "N61": 0.06, "N31": 0.06}}], "included_correction_for_periodic_images_eV": 0.47, "near_atoms_angstrom": {"N32": [0.04, 0.65, 0.35], "N31": [-1.11, 1.21, -0.3], "N61": [-0.09, 0.26, 1.7], "N37": [-0.45, -2.02, -0.74], "Al16": [-1.21, 1.21, -2.25], "N1": [-0.01, 0.0, -3.02], "Ga82": [-0.48, -1.73, 2.46], "Ga77": [1.71, 0.57, 2.57], "Al22": [-0.44, -1.82, -2.54], "Al51": [0.84, -3.05, -0.03], "Ga54": [-3.08, 0.72, 0.13], "Ga60": [-2.16, -2.33, -0.05], "Ga47": [-0.91, 3.17, 0.14], "Ga76": [-1.42, 1.4, 2.64], "Ga49": [2.2, 2.63, 0.21], "Ga57": [3.27, -1.05, 0.13], "Ga17": [1.85, 0.48, -3.17], "N72": [3.05, -0.76, 1.98], "N39": [2.61, -2.61, -0.7], "N64": [2.16, 2.38, 2.05], "N33": [0.86, 3.7, -0.51], "N4": [2.22, 2.33, -2.9], "N12": [3.2, -0.81, -3.37], "N34": [4.8, -0.24, -0.6], "N35": [3.96, 2.84, -0.45], "O213": [1.33, 0.8, -5.05]}}, "change of HSE06's formation energy in a cell of twice the area, eV": 0.01, "higher_forms_without_the_electronic_search": {"r²SCAN": [{"eV_higher": 0.61, "net_spin_moment_mu_B": 1, "new_bonds_angstrom": {"Ga17–O213": 1.97, "N32–N37": 1.5, "N32–N61": 1.42}, "broken_bonds_angstrom": {"Ga17–N32": 3.91, "N32–Ga49": 3.69, "N32–Ga57": 2.83}}, {"eV_higher": 0.77, "net_spin_moment_mu_B": 1, "new_bonds_angstrom": {"Ga17–O213": 2.05, "N31–N32": 1.38, "N32–N61": 1.29, "Ga49–Ga57": 2.83}, "broken_bonds_angstrom": {"Ga17–N32": 4.05, "N32–Ga49": 3.24, "N32–Ga57": 3.44, "N61–Ga77": 2.47}}, {"eV_higher": 1.71, "net_spin_moment_mu_B": 1, "new_bonds_angstrom": {"Ga17–O213": 1.98, "N32–N61": 1.43}, "broken_bonds_angstrom": {"Ga17–N32": 3.71}}]}}, {"charge": "+1", "formation_energy_eV": {"HSE06": 6.94, "HISS": 6.54, "r²SCAN": 7.2}, "in_HSE06": {"net_spin_moment_mu_B": 0, "atoms": [{"atom": "N32", "bonds_angstrom": {"Ga57": 1.929, "Ga49": 1.95, "Ga17": 1.978}, "bond_angles_degrees": [114.0, 115.5, 118.7], "iao_charge": -0.58, "iao_charge_in_the_clean_stack": -0.86}, {"atom": "N61", "bonds_angstrom": {"Ga77": 1.939, "Ga82": 1.94, "Ga76": 1.944}, "bond_angles_degrees": [114.3, 115.4, 115.6], "iao_charge": -0.59, "iao_charge_in_the_clean_stack": -0.86}, {"atom": "N31", "bonds_angstrom": {"Al16": 1.875, "Ga47": 1.92, "Ga54": 1.935}, "bond_angles_degrees": [112.5, 115.1, 117.5], "iao_charge": -0.64, "iao_charge_in_the_clean_stack": -0.92}, {"atom": "N37", "bonds_angstrom": {"Al51": 1.896, "Al22": 1.944, "Ga60": 1.962}, "bond_angles_degrees": [114.8, 115.3, 121.5], "iao_charge": -0.67, "iao_charge_in_the_clean_stack": -0.96}], "distances_across_the_defect_angstrom": {"N61–N31": 3.47, "N32–N61": 3.52, "N32–N31": 3.63, "N32–N37": 3.66, "N61–N37": 3.69, "N31–N37": 3.75}, "largest_move_of_a_host_atom_angstrom": {"within 5 Å": 0.33, "beyond": 0.1}, "hirshfeld_spins": {"N32": -0.77, "N37": 0.76, "N31": -0.74, "N61": 0.73}, "localised_orbitals": [{"eV": 1.45, "spin": "down", "filling": 0.0, "share_on_the_near_atoms": 0.81, "largest_shares": {"N37": 0.38, "N61": 0.31}}, {"eV": 1.46, "spin": "up", "filling": 0.0, "share_on_the_near_atoms": 0.83, "largest_shares": {"N31": 0.49, "N32": 0.21}}, {"eV": 1.88, "spin": "down", "filling": 0.0, "share_on_the_near_atoms": 0.81, "largest_shares": {"N61": 0.38, "N37": 0.34}}], "included_correction_for_periodic_images_eV": 0.13, "near_atoms_angstrom": {"N61": [-0.01, 0.04, 2.16], "N32": [2.01, 0.59, -0.67], "N31": [-1.5, 1.5, -0.61], "N37": [-0.47, -2.1, -0.82], "N1": [-0.06, 0.07, -2.97], "Al16": [-1.35, 1.32, -2.47], "Ga82": [-0.46, -1.8, 2.57], "Ga57": [3.1, -0.83, 0.06], "Al51": [0.92, -3.09, 0.02], "Ga60": [-2.25, -2.31, -0.02], "Ga77": [1.81, 0.54, 2.61], "Ga49": [2.18, 2.38, 0.09], "Ga17": [1.81, 0.51, -2.63], "Ga76": [-1.38, 1.35, 2.6], "Ga54": [-3.16, 0.78, 0.07], "Al22": [-0.47, -1.77, -2.73], "Ga47": [-0.91, 3.18, 0.09]}}, "change of HSE06's formation energy in a cell of twice the area, eV": -0.03, "higher_forms_without_the_electronic_search": {"HSE06": [{"eV_higher": 0.04, "net_spin_moment_mu_B": 4}], "r²SCAN": [{"eV_higher": 0.05, "net_spin_moment_mu_B": 4}, {"eV_higher": 0.22, "net_spin_moment_mu_B": 0, "new_bonds_angstrom": {"Ga17–O213": 2.08, "N31–N32": 1.41, "N32–N61": 1.34, "Ga49–Ga57": 2.84}, "broken_bonds_angstrom": {"Ga17–N32": 3.92, "N32–Ga49": 3.0, "N32–Ga57": 3.3}}, {"eV_higher": 0.22, "net_spin_moment_mu_B": 2, "new_bonds_angstrom": {"Ga17–O213": 2.03, "N31–N32": 1.45, "N32–N61": 1.42}, "broken_bonds_angstrom": {"Ga17–N32": 3.92, "N32–Ga49": 2.76, "N32–Ga57": 3.4}}, {"eV_higher": 0.52, "net_spin_moment_mu_B": 0, "new_bonds_angstrom": {"Al16–O167": 1.95, "N31–N61": 1.15}, "broken_bonds_angstrom": {"Al16–N31": 2.44, "N31–Ga54": 2.41, "N61–Ga76": 2.89, "N61–Ga77": 3.39, "N61–Ga82": 3.38}}, {"eV_higher": 0.61, "net_spin_moment_mu_B": 0, "new_bonds_angstrom": {"N31–N61": 1.41, "N32–N61": 1.36}, "broken_bonds_angstrom": {"N61–Ga76": 3.17, "N61–Ga77": 3.1, "N61–Ga82": 3.44}}, {"eV_higher": 1.19, "net_spin_moment_mu_B": 0, "new_bonds_angstrom": {"Ga17–O213": 1.98, "N32–N61": 1.27}, "broken_bonds_angstrom": {"Ga17–N32": 3.92, "N32–Ga49": 2.42, "N32–Ga57": 2.47}}, {"eV_higher": 1.43, "net_spin_moment_mu_B": 0}]}}, {"charge": "0", "formation_energy_eV": {"HSE06": 7.81, "HISS": 7.95, "r²SCAN": 7.42}, "in_HSE06": {"net_spin_moment_mu_B": 3, "atoms": [{"atom": "N32", "bonds_angstrom": {"Ga57": 1.92, "Ga49": 1.94, "Ga17": 1.964}, "bond_angles_degrees": [113.9, 115.3, 118.9], "iao_charge": -0.59, "iao_charge_in_the_clean_stack": -0.86}, {"atom": "N61", "bonds_angstrom": {"Ga82": 1.923, "Ga77": 1.924, "Ga76": 1.927}, "bond_angles_degrees": [114.5, 115.5, 115.5], "iao_charge": -0.62, "iao_charge_in_the_clean_stack": -0.86}, {"atom": "N31", "bonds_angstrom": {"Al16": 1.819, "Ga47": 1.874, "Ga54": 1.885}, "bond_angles_degrees": [108.2, 110.5, 113.9], "iao_charge": -0.91, "iao_charge_in_the_clean_stack": -0.92}, {"atom": "N37", "bonds_angstrom": {"Al51": 1.886, "Al22": 1.929, "Ga60": 1.952}, "bond_angles_degrees": [114.4, 115.7, 121.2], "iao_charge": -0.69, "iao_charge_in_the_clean_stack": -0.96}], "distances_across_the_defect_angstrom": {"N61–N31": 3.27, "N32–N31": 3.47, "N32–N61": 3.5, "N31–N37": 3.59, "N32–N37": 3.64, "N61–N37": 3.66}, "largest_move_of_a_host_atom_angstrom": {"within 5 Å": 0.31, "beyond": 0.08}, "hirshfeld_spins": {"N32": 0.74, "N37": 0.72, "N61": 0.68, "N31": 0.23}, "hyperfine_couplings_MHz": [{"atom": "N32", "isotope": "N-14", "isotropic": 12.1, "principal_values": [-0.6, -0.6, 37.6]}, {"atom": "N61", "isotope": "N-14", "isotropic": 12.8, "principal_values": [0.9, 0.9, 36.6]}, {"atom": "N37", "isotope": "N-14", "isotropic": 9.8, "principal_values": [-2.8, -2.6, 34.9]}, {"atom": "N31", "isotope": "N-14", "isotropic": 9.6, "principal_values": [5.5, 5.6, 17.8]}], "localised_orbitals": [{"eV": 0.56, "spin": "down", "filling": 1.0, "share_on_the_near_atoms": 0.75, "largest_shares": {"N31": 0.46, "N61": 0.09}}, {"eV": 1.91, "spin": "down", "filling": 0.0, "share_on_the_near_atoms": 0.82, "largest_shares": {"N37": 0.28, "N31": 0.19, "N61": 0.15, "N32": 0.11}}, {"eV": 2.26, "spin": "down", "filling": 0.0, "share_on_the_near_atoms": 0.83, "largest_shares": {"N37": 0.37, "N61": 0.31}}, {"eV": 2.43, "spin": "down", "filling": 0.0, "share_on_the_near_atoms": 0.83, "largest_shares": {"N32": 0.54, "N61": 0.17}}], "included_correction_for_periodic_images_eV": 0.0, "near_atoms_angstrom": {"N31": [-1.38, 1.38, -0.51], "N61": [-0.02, 0.04, 2.14], "N32": [2.0, 0.59, -0.66], "N37": [-0.47, -2.08, -0.8], "Al16": [-1.33, 1.29, -2.33], "N1": [-0.06, 0.07, -2.99], "Ga82": [-0.47, -1.79, 2.55], "Ga54": [-3.08, 0.8, 0.06], "Ga57": [3.08, -0.82, 0.06], "Ga77": [1.78, 0.54, 2.59], "Ga76": [-1.37, 1.34, 2.57], "Ga49": [2.16, 2.37, 0.08], "Al51": [0.91, -3.08, 0.02], "Ga17": [1.79, 0.51, -2.61], "Ga60": [-2.24, -2.3, -0.02], "Ga47": [-0.93, 3.1, 0.08], "Al22": [-0.47, -1.76, -2.7]}}, "change of HSE06's formation energy in a cell of twice the area, eV": -0.01, "higher_forms_without_the_electronic_search": {"HSE06": [{"eV_higher": 0.03, "net_spin_moment_mu_B": 1}], "r²SCAN": [{"eV_higher": 0.1, "net_spin_moment_mu_B": 1}]}}, {"charge": "−1", "formation_energy_eV": {"HSE06": 9.33, "HISS": 9.82, "r²SCAN": 8.48}, "in_HSE06": {"net_spin_moment_mu_B": 2, "atoms": [{"atom": "N32", "bonds_angstrom": {"Ga57": 1.916, "Ga49": 1.935, "Ga17": 1.966}, "bond_angles_degrees": [114.0, 115.2, 120.1], "iao_charge": -0.58, "iao_charge_in_the_clean_stack": -0.86}, {"atom": "N61", "bonds_angstrom": {"Ga77": 1.921, "Ga82": 1.922, "Ga76": 1.927}, "bond_angles_degrees": [115.5, 116.8, 117.1], "iao_charge": -0.6, "iao_charge_in_the_clean_stack": -0.86}, {"atom": "N31", "bonds_angstrom": {"Al16": 1.807, "Ga47": 1.851, "Ga54": 1.869}, "bond_angles_degrees": [107.3, 110.5, 115.1], "iao_charge": -0.97, "iao_charge_in_the_clean_stack": -0.92}, {"atom": "N37", "bonds_angstrom": {"Al51": 1.797, "Al22": 1.817, "Ga60": 1.871}, "bond_angles_degrees": [111.4, 116.2, 118.6], "iao_charge": -1.05, "iao_charge_in_the_clean_stack": -0.96}, {"atom": "Ga142", "bonds_angstrom": {"N135": 1.899, "N121": 1.904, "N126": 1.907}, "bond_angles_degrees": [113.4, 113.8, 117.5], "iao_charge": 0.99, "iao_charge_in_the_clean_stack": 0.99}, {"atom": "O154", "bonds_angstrom": {"Si178": 1.646, "Al144": 1.83}, "bond_angles_degrees": [132.8], "iao_charge": -0.91, "iao_charge_in_the_clean_stack": -0.86}], "distances_across_the_defect_angstrom": {"N61–N31": 3.3, "N32–N31": 3.5, "N32–N61": 3.54, "N31–N37": 3.56, "N61–N37": 3.57, "N32–N37": 3.57}, "broken_bonds_angstrom": {"Ga142–O154": 2.62}, "largest_move_of_a_host_atom_angstrom": {"within 5 Å": 0.25, "beyond": 0.25}, "hirshfeld_spins": {"N32": 0.76, "N61": 0.71}, "hyperfine_couplings_MHz": [{"atom": "N32", "isotope": "N-14", "isotropic": 18.5, "principal_values": [-1.2, -1.0, 57.7]}, {"atom": "N61", "isotope": "N-14", "isotropic": 18.9, "principal_values": [0.2, 0.4, 56.2]}, {"atom": "N31", "isotope": "N-14", "isotropic": 6.7, "principal_values": [4.0, 4.3, 11.8]}, {"atom": "N34", "isotope": "N-14", "isotropic": 3.2, "principal_values": [2.0, 2.0, 5.6]}], "localised_orbitals": [{"eV": 0.67, "spin": "up", "filling": 1.0, "share_on_the_near_atoms": 0.72, "largest_shares": {"N31": 0.36, "N37": 0.23}}, {"eV": 0.7, "spin": "down", "filling": 1.0, "share_on_the_near_atoms": 0.74, "largest_shares": {"N37": 0.32, "N31": 0.23, "N61": 0.05}}, {"eV": 1.0, "spin": "up", "filling": 1.0, "share_on_the_near_atoms": 0.76, "largest_shares": {"N37": 0.43, "N31": 0.23}}, {"eV": 1.24, "spin": "down", "filling": 1.0, "share_on_the_near_atoms": 0.79, "largest_shares": {"N31": 0.34, "N37": 0.32}}, {"eV": 2.47, "spin": "down", "filling": 0.0, "share_on_the_near_atoms": 0.81, "largest_shares": {"N61": 0.5, "N32": 0.11, "N31": 0.08}}, {"eV": 2.87, "spin": "down", "filling": 0.0, "share_on_the_near_atoms": 0.83, "largest_shares": {"N32": 0.59, "N61": 0.14}}], "included_correction_for_periodic_images_eV": 0.14, "near_atoms_angstrom": {"N31": [-1.41, 1.41, -0.5], "N61": [-0.04, 0.04, 2.17], "N32": [1.99, 0.59, -0.68], "N37": [-0.46, -2.02, -0.73], "Al16": [-1.35, 1.3, -2.31], "N1": [-0.09, 0.07, -3.0], "Al22": [-0.48, -1.75, -2.52], "Ga82": [-0.49, -1.8, 2.5], "Ga60": [-2.18, -2.27, -0.05], "Ga57": [3.05, -0.84, 0.04], "Al51": [0.83, -3.05, -0.02], "Ga77": [1.77, 0.53, 2.58], "Ga49": [2.13, 2.37, 0.07], "Ga76": [-1.41, 1.35, 2.53], "Ga54": [-3.09, 0.81, 0.04], "Ga17": [1.76, 0.52, -2.63], "Ga47": [-0.96, 3.11, 0.06], "N121": [-0.03, 0.06, 7.03], "N126": [0.8, -3.09, 6.96], "Ga142": [-0.45, -1.75, 7.47], "N135": [-2.25, -2.23, 7.12], "Al144": [2.41, -2.48, 7.8], "O154": [1.38, -2.2, 9.29], "Si178": [1.6, -2.55, 10.88]}}, "change of HSE06's formation energy in a cell of twice the area, eV": -0.03, "higher_forms_without_the_electronic_search": {"r²SCAN": [{"eV_higher": 0.73, "net_spin_moment_mu_B": 0}]}}, {"charge": "−2", "formation_energy_eV": {"HSE06": 11.28, "HISS": 12.11, "r²SCAN": 10.07}, "in_HSE06": {"net_spin_moment_mu_B": 1, "atoms": [{"atom": "N32", "bonds_angstrom": {"Ga57": 1.917, "Ga49": 1.938, "Ga17": 1.96}, "bond_angles_degrees": [114.6, 115.6, 119.8], "iao_charge": -0.58, "iao_charge_in_the_clean_stack": -0.86}, {"atom": "N61", "bonds_angstrom": {"Ga77": 1.865, "Ga82": 1.871, "Ga76": 1.889, "Al106": 2.14}, "bond_angles_degrees": [89.2, 89.3, 91.3, 119.7, 120.0, 120.3], "iao_charge": -0.93, "iao_charge_in_the_clean_stack": -0.86}, {"atom": "N31", "bonds_angstrom": {"Al16": 1.791, "Ga47": 1.845, "Ga54": 1.861}, "bond_angles_degrees": [108.2, 111.4, 114.9], "iao_charge": -0.99, "iao_charge_in_the_clean_stack": -0.92}, {"atom": "N37", "bonds_angstrom": {"Al51": 1.796, "Al22": 1.809, "Ga60": 1.871}, "bond_angles_degrees": [111.9, 115.9, 119.5], "iao_charge": -1.06, "iao_charge_in_the_clean_stack": -0.96}, {"atom": "Ga137", "bonds_angstrom": {"N121": 1.878, "N124": 1.88, "N132": 1.901}, "bond_angles_degrees": [116.0, 117.1, 122.6], "iao_charge": 0.96, "iao_charge_in_the_clean_stack": 0.98}, {"atom": "O151", "bonds_angstrom": {"Si191": 1.593, "Ga140": 1.837}, "bond_angles_degrees": [140.5], "iao_charge": -0.87, "iao_charge_in_the_clean_stack": -0.82}, {"atom": "Ga142", "bonds_angstrom": {"N121": 1.864, "N135": 1.886, "N126": 1.904}, "bond_angles_degrees": [117.2, 117.3, 121.1], "iao_charge": 0.97, "iao_charge_in_the_clean_stack": 0.99}, {"atom": "O154", "bonds_angstrom": {"Si178": 1.619, "Al144": 1.772}, "bond_angles_degrees": [146.2], "iao_charge": -0.93, "iao_charge_in_the_clean_stack": -0.86}], "distances_across_the_defect_angstrom": {"N32–N31": 3.52, "N31–N37": 3.58, "N32–N37": 3.59, "N61–N31": 3.65, "N32–N61": 3.86, "N61–N37": 3.89}, "new_bonds_angstrom": {"N61–Al106": 2.14}, "broken_bonds_angstrom": {"Ga137–O151": 3.0, "Ga142–O154": 3.1}, "largest_move_of_a_host_atom_angstrom": {"within 5 Å": 0.6, "beyond": 0.74}, "hirshfeld_spins": {"N32": 0.76}, "hyperfine_couplings_MHz": [{"atom": "N32", "isotope": "N-14", "isotropic": 36.8, "principal_values": [-2.8, -2.6, 115.9]}, {"atom": "Ga57", "isotope": "Ga-69", "isotropic": -113.4, "principal_values": [-115.0, -114.5, -110.8]}, {"atom": "Ga49", "isotope": "Ga-69", "isotropic": -104.4, "principal_values": [-106.6, -105.2, -101.4]}, {"atom": "Ga17", "isotope": "Ga-69", "isotropic": -87.0, "principal_values": [-92.3, -87.4, -81.2]}], "localised_orbitals": [{"eV": 1.15, "spin": "up", "filling": 1.0, "share_on_the_near_atoms": 0.69, "largest_shares": {"N37": 0.35, "N61": 0.13, "N31": 0.12}}, {"eV": 1.18, "spin": "down", "filling": 1.0, "share_on_the_near_atoms": 0.68, "largest_shares": {"N37": 0.32, "N61": 0.14, "N31": 0.12}}, {"eV": 1.42, "spin": "up", "filling": 1.0, "share_on_the_near_atoms": 0.76, "largest_shares": {"N31": 0.42, "N37": 0.23}}, {"eV": 1.48, "spin": "down", "filling": 1.0, "share_on_the_near_atoms": 0.78, "largest_shares": {"N31": 0.42, "N37": 0.24}}, {"eV": 3.07, "spin": "down", "filling": 0.0, "share_on_the_near_atoms": 0.84, "largest_shares": {"N32": 0.7}}], "included_correction_for_periodic_images_eV": 0.6, "near_atoms_angstrom": {"N31": [-1.44, 1.42, -0.54], "N32": [1.97, 0.59, -0.69], "N37": [-0.48, -2.03, -0.75], "N61": [-0.06, 0.02, 2.53], "Al16": [-1.37, 1.31, -2.33], "N1": [-0.11, 0.07, -3.02], "Al22": [-0.5, -1.75, -2.54], "Ga82": [-0.51, -1.8, 2.5], "Ga57": [3.03, -0.84, 0.04], "Ga77": [1.74, 0.52, 2.59], "Al51": [0.81, -3.06, -0.03], "Ga60": [-2.2, -2.27, -0.06], "Ga49": [2.1, 2.36, 0.07], "Ga76": [-1.42, 1.33, 2.52], "Ga17": [1.73, 0.52, -2.64], "Ga54": [-3.11, 0.81, 0.02], "Ga47": [-0.99, 3.11, 0.05], "Al106": [-0.1, 0.04, 4.67], "N121": [-0.13, 0.06, 6.87], "Ga137": [1.65, 0.56, 7.2], "Ga142": [-0.54, -1.74, 7.19], "N124": [2.08, 2.37, 6.93], "N126": [0.78, -3.1, 6.96], "N132": [2.94, -0.82, 7.1], "N135": [-2.34, -2.25, 7.07], "Al144": [2.39, -2.53, 7.8], "Ga140": [3.83, 2.75, 7.72], "O154": [1.54, -2.51, 9.36], "O151": [3.37, 1.87, 9.27], "Si178": [1.69, -2.57, 10.97], "Si191": [3.43, 2.05, 10.85]}}, "change of HSE06's formation energy in a cell of twice the area, eV": 0.03}, {"charge": "−3", "formation_energy_eV": {"HSE06": 13.76, "HISS": 15.05, "r²SCAN": 12.07}, "in_HSE06": {"net_spin_moment_mu_B": 0, "atoms": [{"atom": "N32", "bonds_angstrom": {"Ga57": 1.838, "Ga49": 1.853, "Ga17": 1.862}, "bond_angles_degrees": [111.5, 112.3, 119.0], "iao_charge": -0.93, "iao_charge_in_the_clean_stack": -0.86}, {"atom": "N61", "bonds_angstrom": {"Ga77": 1.868, "Ga82": 1.87, "Ga76": 1.892, "Al106": 2.075}, "bond_angles_degrees": [90.6, 91.5, 92.7, 119.3, 120.1, 120.3], "iao_charge": -0.93, "iao_charge_in_the_clean_stack": -0.86}, {"atom": "N31", "bonds_angstrom": {"Al16": 1.787, "Ga47": 1.839, "Ga54": 1.848}, "bond_angles_degrees": [108.9, 111.3, 116.8], "iao_charge": -1.0, "iao_charge_in_the_clean_stack": -0.92}, {"atom": "N37", "bonds_angstrom": {"Al51": 1.792, "Al22": 1.806, "Ga60": 1.859}, "bond_angles_degrees": [112.6, 117.3, 119.8], "iao_charge": -1.06, "iao_charge_in_the_clean_stack": -0.96}, {"atom": "Ga137", "bonds_angstrom": {"N121": 1.872, "N124": 1.882, "N132": 1.903}, "bond_angles_degrees": [116.8, 117.7, 122.7], "iao_charge": 0.95, "iao_charge_in_the_clean_stack": 0.98}, {"atom": "O151", "bonds_angstrom": {"Si191": 1.589, "Ga140": 1.838}, "bond_angles_degrees": [141.5], "iao_charge": -0.88, "iao_charge_in_the_clean_stack": -0.82}, {"atom": "Ga142", "bonds_angstrom": {"N121": 1.858, "N135": 1.886, "N126": 1.904}, "bond_angles_degrees": [117.4, 117.5, 121.8], "iao_charge": 0.96, "iao_charge_in_the_clean_stack": 0.99}, {"atom": "O154", "bonds_angstrom": {"Si178": 1.616, "Al144": 1.774}, "bond_angles_degrees": [147.2], "iao_charge": -0.94, "iao_charge_in_the_clean_stack": -0.86}], "distances_across_the_defect_angstrom": {"N32–N31": 3.47, "N32–N37": 3.54, "N31–N37": 3.63, "N61–N31": 3.69, "N32–N61": 3.75, "N61–N37": 3.94}, "new_bonds_angstrom": {"N61–Al106": 2.07}, "broken_bonds_angstrom": {"Ga137–O151": 3.05, "Ga142–O154": 3.13}, "largest_move_of_a_host_atom_angstrom": {"within 5 Å": 0.63, "beyond": 0.75}, "localised_orbitals": [{"eV": 1.03, "spin": "both", "filling": 1.0, "share_on_the_near_atoms": 0.4, "largest_shares": {"N61": 0.2, "N91": 0.12, "N92": 0.05, "N31": 0.05}}, {"eV": 1.51, "spin": "both", "filling": 1.0, "share_on_the_near_atoms": 0.69, "largest_shares": {"N37": 0.27, "N31": 0.14, "N32": 0.1, "N61": 0.09}}, {"eV": 1.89, "spin": "both", "filling": 1.0, "share_on_the_near_atoms": 0.8, "largest_shares": {"N37": 0.32, "N31": 0.26, "N32": 0.11}}, {"eV": 2.09, "spin": "both", "filling": 1.0, "share_on_the_near_atoms": 0.79, "largest_shares": {"N32": 0.42, "N31": 0.21}}], "included_correction_for_periodic_images_eV": 1.28, "near_atoms_angstrom": {"N32": [1.88, 0.56, -0.6], "N31": [-1.48, 1.43, -0.53], "N37": [-0.49, -2.06, -0.76], "N61": [-0.06, 0.01, 2.57], "Al16": [-1.38, 1.3, -2.31], "N1": [-0.12, 0.07, -3.01], "Ga17": [1.72, 0.51, -2.45], "Ga57": [2.99, -0.77, 0.01], "Ga49": [2.1, 2.28, 0.05], "Al22": [-0.5, -1.74, -2.54], "Ga82": [-0.51, -1.8, 2.49], "Ga77": [1.74, 0.52, 2.54], "Al51": [0.82, -3.05, -0.04], "Ga60": [-2.2, -2.28, -0.06], "Ga76": [-1.42, 1.33, 2.5], "Ga54": [-3.13, 0.81, 0.02], "Ga47": [-0.98, 3.1, 0.05], "Al106": [-0.1, 0.04, 4.64], "N121": [-0.14, 0.06, 6.88], "Ga137": [1.64, 0.56, 7.14], "Ga142": [-0.53, -1.74, 7.16], "N124": [2.08, 2.38, 6.92], "N126": [0.78, -3.1, 6.95], "N132": [2.94, -0.83, 7.09], "N135": [-2.34, -2.26, 7.06], "Al144": [2.4, -2.53, 7.8], "Ga140": [3.83, 2.74, 7.71], "O154": [1.56, -2.52, 9.36], "O151": [3.38, 1.88, 9.27], "Si178": [1.69, -2.57, 10.97], "Si191": [3.43, 2.06, 10.85]}}, "change of HSE06's formation energy in a cell of twice the area, eV": 0.03, "higher_forms_without_the_electronic_search": {"HSE06": [{"eV_higher": 0.15, "net_spin_moment_mu_B": 0, "new_bonds_angstrom": {"N32–Ga77": 2.17, "N61–Al106": 2.04, "N92–Ga137": 2.1}, "broken_bonds_angstrom": {"Ga77–N92": 3.08, "Al106–N121": 2.44, "Ga137–O151": 3.23, "Ga142–O154": 3.07}}], "r²SCAN": [{"eV_higher": 0.14, "net_spin_moment_mu_B": 0, "new_bonds_angstrom": {"N32–Ga77": 2.16, "N61–Al106": 2.02, "N92–Ga137": 2.12}, "broken_bonds_angstrom": {"Ga77–N92": 3.11, "Al106–N121": 2.53, "Ga137–O151": 3.22, "Ga142–O154": 3.06}}]}}], "agreement_of_the_functionals": {"formation_energies_of_one_sign": "8 of 8"}, "run_times": ["r²SCAN relaxation in our DFT code, 25 runs (265 to 266 atoms): 43 to 1,490 s each on 16 vCPUs (AMD EPYC, AMD EPYC 9755, Intel Xeon).", "search of the defect's forms with the learned potential PET-MAD, 2 runs (265 atoms): 388 to 489 s each on 16 vCPUs (AMD EPYC).", "r²SCAN single point with a search for lower states in our DFT code (266 atoms): 146 s on 16 vCPUs (AMD EPYC).", "r²SCAN rough single points on the proposed forms in our DFT code, 4 runs (265 atoms): 174 to 569 s each on 16 vCPUs (AMD EPYC, Intel Xeon).", "relaxations with a learned potential, and not DFT, 16 runs (265 atoms): 8 to 17 s each on one shared H100.", "r²SCAN single point with a search for lower states in our DFT code, 9 runs (265 atoms): 12 to 35 s each on one H100.", "r²SCAN relaxation in our DFT code, 30 runs (265 to 266 atoms): 12 to 43 s each on one H100.", "HSE06 relaxation in our DFT code, 21 runs (265 to 531 atoms): 19 to 105 s each on one H100.", "HSE06 single point with a search for lower states in our DFT code (266 atoms): 35 s on one H200.", "HSE06 single point with a search for lower states in our DFT code, 21 runs (265 atoms): 38 to 174 s each on one H100.", "HISS single point with a search for lower states in our DFT code, 9 runs (265 to 266 atoms): 52 to 165 s each on one H100.", "TASK single point with a search for lower states in our DFT code, 8 runs (265 atoms): 13 to 36 s each on one H100.", "TASK single point with a search for lower states in our DFT code (266 atoms): 122 s on 16 vCPUs (AMD EPYC).", "HSE06 relaxation in our DFT code (532 atoms): 41 s on one H200."]}